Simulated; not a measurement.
{"formula": "PdP2", "space_group": "Pa-3", "property": "lattice thermal conductivity", "of": {"temperature_K": 300}, "method": {"name": "the phonons' Boltzmann equation with three-phonon, four-phonon and isotope scattering, and wave-like tunnelling between branches, on forces from r²SCAN", "program": "The DFT code, phono3py 4.13 and FourPhonon 1.3, with our own scripts for the force constants", "known_error": "In our test of r²SCAN near 300 K on 44 crystals that are bonded in three dimensions, it lay typically 13% above single crystals' measured values and 50% above polycrystals', and one in ten was off by a factor of 2."}, "notes": ["The conductivity is a mean over directions, for the perfect lattice as it is at 0 K, whether or not that survives to this temperature.", "The force constants were fitted to the forces in 62 randomly displaced supercells, without the long-range forces of Born charges, for which the crystal's gap in r²SCAN is too narrow.", "The strongest bonds set the cubic forces' share, which says little of a loosely held atom.", "The carriers' medians are weighted by the heat that each mode carries, and that of the free path needn't be the product of the other two. These medians follow whichever modes still carry the heat, so more scattering can raise them.", "Branches are counted from the lowest at each wavevector.", "The phonons' mesh has 729 wavevectors, and a listed mode's share of the heat is that of all its equivalent wavevectors together. The modes nearest Γ also stand for the longer waves that the mesh misses, so their shares, and those of the lowest frequencies, depend on the mesh.", "The grains' walls are taken to scatter every phonon.", "Wavevectors q are in the reciprocal axes of the conventional cell."], "caution": "The crystal's structure or ground state is in some doubt; see the notes after the results.", "values": {"conductivity_W_per_m_K": 44, "isotopically_pure_conductivity_W_per_m_K": 47, "conductivity_in_100_nm_grains_W_per_m_K": 17, "frequency_below_which_heat_is_carried_in_100_nm_grains_cm-1": {"50%": 115, "90%": 242}, "percent_of_heat_by_the_lowest_three_branches_in_100_nm_grains": 65, "lattice_thermal_diffusivity_mm2_per_s": 20, "isochoric_heat_capacity_MJ_per_m3_K": 2.22, "heat_carriers": {"median_free_path_nm": 200, "median_speed_km_per_s": 3.6, "median_lifetime_ps": 48, "percent_of_heat_capacity_that_carries_half_the_heat": 1.8}, "frequency_below_which_heat_is_carried_cm-1": {"50%": 95, "90%": 163}, "percent_of_heat_by_frequency_cm-1": {"0 to 25": 6, "25 to 50": 14, "50 to 75": 15, "75 to 100": 22, "100 to 125": 23, "125 to 150": 8, "150 to 175": 4, "175 to 200": 2, "200 to 225": 0, "225 to 250": 2, "over 250": 3}, "percent_of_heat_by_branch": {"1": 35, "2": 23, "3": 25, "4": 4, "5": 2, "6": 1, "7 to 36": 10}, "modes_that_carry_the_most_heat": [{"branch": 3, "at": "q = (1/9, 0, 0)", "equivalent_wavevectors": 6, "frequency_cm-1": 48, "speed_km_per_s": 7.3, "lifetime_ps": 130, "percent_of_heat": 5.0}, {"branch": 3, "at": "q = (1/9, 1/9, 0)", "equivalent_wavevectors": 12, "frequency_cm-1": 61, "speed_km_per_s": 6.4, "lifetime_ps": 73, "percent_of_heat": 3.9}, {"branch": 2, "at": "q = (1/9, 0, 0)", "equivalent_wavevectors": 6, "frequency_cm-1": 23, "speed_km_per_s": 3.6, "lifetime_ps": 320, "percent_of_heat": 3.1}, {"branch": 3, "at": "q = (2/9, 1/9, 1/9)", "equivalent_wavevectors": 24, "frequency_cm-1": 102, "speed_km_per_s": 5.7, "lifetime_ps": 48, "percent_of_heat": 3.0}, {"branch": 1, "at": "q = (1/9, 1/9, 0)", "equivalent_wavevectors": 12, "frequency_cm-1": 33, "speed_km_per_s": 3.6, "lifetime_ps": 170, "percent_of_heat": 2.9}, {"branch": 1, "at": "q = (1/9, 0, 0)", "equivalent_wavevectors": 6, "frequency_cm-1": 23, "speed_km_per_s": 3.5, "lifetime_ps": 270, "percent_of_heat": 2.5}, {"branch": 2, "at": "q = (1/9, 1/9, 0)", "equivalent_wavevectors": 12, "frequency_cm-1": 44, "speed_km_per_s": 4.6, "lifetime_ps": 88, "percent_of_heat": 2.4}, {"branch": 3, "at": "q = (1/9, 1/9, 1/9)", "equivalent_wavevectors": 8, "frequency_cm-1": 71, "speed_km_per_s": 6.1, "lifetime_ps": 64, "percent_of_heat": 1.8}], "heat_capacity_weighted_anharmonic_linewidth_percent_of_frequency": 0.26, "cubic_forces_at_classical_thermal_displacements_percent_of_harmonic": 12, "four_phonon_percent_of_heat_carrying_phonons_scattering": 3, "tunnelling_percent_of_conductivity": 0}, "structure": {"cell": {"a": 5.741}, "sites": [["Pd", "4a", 0, 0, 0], ["P", "8c", 0.3907, 0.3907, 0.3907]], "relaxed_in": "r²SCAN", "starting_structure": "a calculated one from the Alexandria database"}, "ground_state": {"method": "r²SCAN", "program": "dft", "energy_above_hull_meV_per_atom": 59, "magnetic_order": "none"}, "notes_on_the_results": {"notes": ["The conductivity would be 3% higher without four-phonon scattering, and unchanged in the relaxation-time approximation.", "Our own correction for the longest sound waves, which phono3py's mesh samples poorly, gives 9% of the conductivity.", "By the fitted force constants, the lowest optical mode at Γ is 143 cm⁻¹, with 68% of its kinetic energy on Pd and 32% on P; and the lowest mode of the waves that double the cell, at X, is 98 cm⁻¹, moving the atoms mostly across the wavevector, with 65% of its kinetic energy on Pd and 35% on P. A mode can be low because its atoms are heavy, so these shares needn't show which atom is held most loosely.", "A separate calculation of its harmonic spectrum, by frozen waves, found no imaginary mode at its own wavevectors.", "The remaining notes are on the crystal's structure and ground state.", "The crystal lies 59 meV per atom above another structure of this formula, one from the Materials Project in space group C2/c.", "In r²SCAN, a gap as narrow as this crystal's is often half the real one, or less."]}, "run_times": {"this_property": ["Drawing of randomly displaced supercells: 1 s on 4 vCPUs (AMD EPYC).", "r²SCAN single point, 66 runs: from 10 s (36 atoms, 3×3×3 k-mesh) to 3.4 min (60 atoms, 72 k-points) on 16 vCPUs, summing to 45 min.", "phono3py and FourPhonon, phonon Boltzmann transport with three-phonon scattering and randomly sampled four-phonon processes, after a fit of force constants to given forces (12 atoms, 729 three-phonon q-points): 95 s on 16 vCPUs (AMD EPYC).", "Together these used 12 vCPU-hours."]}}